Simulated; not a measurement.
{"formula": "PbTcO4Cl", "space_group": "C2/m", "property": "refractive index and optical absorption", "method": {"name": "r²SCAN+rVV10 by independent particles, moved to HSE06's gap, without excitons, local fields, phonons or spin–orbit coupling", "program": "dft", "known_error": "In our tests on 54 crystals with direct gaps over 1.2 eV, it missed the refractive index measured below the gap by 3% on average, while Abbe numbers were about a quarter too high, and absorption near the edge was often only half the measured."}, "notes": ["If p, d or f levels of Pb form a band edge, spin–orbit coupling mixes them, which can brighten a weak or forbidden transition, though not one that parity forbids, and can shrink the spread between polarisations.", "The onsets share the error of HSE06's gap. In our tests on 25 oxides of early transition metals to which it gave 2 to 4 eV, HSE06 missed the measured gap, mostly an edge of absorption, by 0.4 eV on average, and was usually too wide.", "In our tests on five halides of Tl or Pb, HSE06's gap with the coupling was 0.4 to 1.0 eV narrower than the measured one.", "Coordinates of k are in the reciprocal axes of the conventional cell.", "The remaining notes are on the crystal's structure and ground state.", "The gap in r²SCAN+rVV10 is typically 20 to 30% too narrow, by our tests."], "caution": "The crystal's structure or ground state is in some doubt; see the notes after the results.", "structure": {"cell": {"a": 10.543, "b": 7.731, "c": 7.175, "beta": 104.33}, "sites": [["Pb", "4i", 0.2007, 0, 0.124], ["Tc", "4i", 0.364, 0, 0.7303], ["O", "4i", 0.272, 0, 0.4986], ["O", "4i", 0.4748, 0, 0.2679], ["O", "8j", 0.171, 0.322, 0.1454], ["Cl", "4i", 0.0268, 0, 0.7614]], "relaxed_in": "r²SCAN+rVV10", "starting_structure": "a calculated one from the Alexandria database"}, "values": {"refractive_index_at_long_wavelengths": 2.11, "electronic_permittivity": 4.44, "refractive_index_at_589_nm": 2.22, "refractive_index_at_589_nm_by_polarisation": {"along b": 2.11, "at 41° from c": 2.25, "at 26° from a": 2.28}, "birefringence_at_long_wavelengths": 0.137, "birefringence_at_589_nm": 0.168, "abbe_number": 12, "onset_of_direct_absorption_at_1_per_μm_eV": 3.22, "onset_above_band_gap_eV": 0.14, "onset_of_direct_absorption_at_10_per_μm_eV": 3.38, "direct_absorption_at_589_nm_per_μm": 0, "efficiency_of_an_ideal_solar_cell_0.5_μm_thick_by_direct_absorption_percent": 2.6}, "ground_state": {"method": "r²SCAN+rVV10", "program": "dft", "energy_above_hull_meV_per_atom": 49, "magnetic_order": "none"}, "notes_on_the_results": {"notes": ["Every transition is moved up by 0.67 eV, which makes the least direct gap 3.22 eV, as in HSE06. The band gap in HSE06 is 3.08 eV, and without phonons nothing is absorbed between the two.", "The transition across r²SCAN+rVV10's least direct gap, at a point near k = (0.55, 0, 0.19), is weak: its Kane energy 2|p|²/m is 0.40 eV, as a mean over polarisations. The first transition at that point whose mean Kane energy is 1 eV or more lies 1.86 eV higher.", "Some polarisation reaches 1 per μm at 3.22 eV, and at 3.32 eV all of them do, a spread of 0.10 eV. The first polarisation lies at 28° from c and the last along b, 90° apart.", "Up to 10 eV, the mean ε₂, smoothed by 0.1 eV, has peaks of 2.4 at 3.6 eV, 7.4 at 5.2 eV, 5.8 at 7.5 eV and 5.8 at 8.1 eV.", "Sunlight (AM1.5G) offers 1.5 mA/cm² above the band gap of 3.08 eV, of which a film 500 nm thick on a mirror, with no reflection at its front, absorbs 1.0 by direct transitions. With only the radiative loss of a perfect absorber with that gap, a film's efficiency would be 2.6%.", "The remaining notes are on the crystal's structure and ground state.", "The crystal lies 49 meV per atom above another structure of this formula, one built by analogy with a form of PbReO₄Cl, in space group Pmn2_1."]}, "run_times": {"this_property": ["HSE06 single point with band energies (14 atoms, 30 k-points, bands at 6 k-points): 26 s on 16 vCPUs (Intel Xeon).", "r²SCAN+rVV10 single point with independent-particle optics (14 atoms, 60 k-points, 30-point k-mesh for the optics, 125 bands, k·p interpolation between the k-points): 60 s on 4 vCPUs (Intel Xeon).", "r²SCAN+rVV10 single point with independent-particle optics (14 atoms, 60 k-points, 1 k-point for the optics, 36 empty bands): 33 s on 4 vCPUs (Intel Xeon).", "Together these used 13 vCPU-minutes."]}}